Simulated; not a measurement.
{"formula": "Ba2Au4Sn3Bi", "space_group": "P-4m2", "property": "orbital make-up of the electronic states", "method": {"name": "r²SCAN, with Löwdin's projections of the states", "program": "our DFT code", "known_error": "In our tests on 61 crystals, our DFT code and VASP agreed within 0.05 eV on a centre and 1 point on a share nine times in ten, but another choice of orbitals often changes a share by 10 to 60% of itself, and typically moves a centre by 0.1 eV, or by 0.3 for an early metal's d and 0.7 for a metal's p."}, "notes": ["Our DFT code projects the states on free atoms' orbitals, made orthogonal by Löwdin's method, and our own script averages over energy, so counts and shares are approximate.", "A shell's centre is the mean energy of the middle 80% of its filled states, over all its element's atoms, and its marks are the means around their 10% and 90% points. Its count includes its share of the bonds, so a formally empty shell has one too.", "Energies are from the Fermi level, and states are counted down to −12 eV, or −17 for Ba 5p, Sn 5s, Sn 5p, Bi 6s and Bi 6p. A shell may have gaps between its marks, so its centre is a mean and needn't be a level. Weight in a distant band can pull a mark far out, and the centre too.", "Densities of states are of both spins, and are converged to about 5%, except beside narrow peaks and in dips. Those at the Fermi level are averaged over about 0.1 eV, so beside a steep edge they take in its tail.", "The rest of the states lies in shells that aren't named, such as most elements' outer s, or in no orbital, as between the atoms. Most metals' empty p shells aren't projected on, so their neighbours' counts and shares take in part of that weight.", "The empty d shell of Ba is projected on for the shares, and not for the counts.", "The d shell of Ba is wide enough to take in part of the neighbours' states, so its weight at the Fermi level can be too high.", "These states are calculated without spin–orbit coupling, which would split Au 5d, Ba 5p, Bi 6p and Sn 5p."], "structure": {"cell": {"a": 4.898, "c": 11.276}, "sites": [["Ba", "2g", 0, 0.5, 0.239], ["Au", "1a", 0, 0, 0], ["Au", "1b", 0.5, 0.5, 0], ["Au", "2g", 0, 0.5, 0.6386], ["Sn", "1c", 0.5, 0.5, 0.5], ["Sn", "2g", 0, 0.5, 0.8796], ["Bi", "1d", 0, 0, 0.5]], "relaxed_in": "r²SCAN", "starting_structure": "a calculated one from the Alexandria database"}, "values": {"filled_shells": {"Ba 5p": {"electrons_per_atom": 6.0, "centre_eV": -13.78, "lower_mark_eV": -13.9, "upper_mark_eV": -13.4}, "Au 5d": {"electrons_per_atom": 9.7, "centre_eV": -4.73, "lower_mark_eV": -5.6, "upper_mark_eV": -3.5}, "Sn 5s": {"electrons_per_atom": 1.7, "centre_eV": -7.26, "lower_mark_eV": -9.0, "upper_mark_eV": -2.1}, "Sn 5p": {"electrons_per_atom": 3.2, "centre_eV": -2.74, "lower_mark_eV": -6.1, "upper_mark_eV": -0.4}, "Bi 6s": {"electrons_per_atom": 1.9, "centre_eV": -11.03, "lower_mark_eV": -12.1, "upper_mark_eV": -4.3}, "Bi 6p": {"electrons_per_atom": 3.6, "centre_eV": -3.09, "lower_mark_eV": -6.6, "upper_mark_eV": -0.6}}, "states_at_the_fermi_level_per_eV_per_atom": 0.45, "mean_states_per_eV_per_atom_in_ranges_from_the_fermi_level": {"−1.5 to 0 eV": 0.48, "−0.3 to 0 eV": 0.45, "0 to 0.3 eV": 0.39, "0 to 1.5 eV": 0.32}, "shares_at_the_fermi_level_percent": {"Sn 5p": 40, "Ba 5d": 22, "Bi 6p": 12, "Au 5d": 10, "Sn 5s": 4, "Bi 6s": 1, "the rest": 11}, "states_at_the_fermi_level_per_eV_per_atom_of_its_element": {"Ba 5d": 0.49, "Au 5d": 0.12, "Sn 5s": 0.062, "Sn 5p": 0.6, "Bi 6s": 0.037, "Bi 6p": 0.53}}, "ground_state": {"method": "r²SCAN", "program": "our DFT code", "energy_above_hull_meV_per_atom": 12, "magnetic_order": "none"}, "notes_on_the_results": {"notes": ["Within 1.5 eV of the Fermi level the density of states, per eV and atom and averaged over about 0.1 eV, is highest (0.59) at −0.75 eV. Within 1.5 eV of the Fermi level it is lowest (0.21) at +1.30 eV."]}, "run_times": {"this_property": ["Our DFT code, r²SCAN single point with density of states, 2 runs (10 atoms, 196 k-points, 1,176-point k-mesh for the density of states): 38 to 44 s each on 16 vCPUs (AMD EPYC).", "Of these, the runs added for the analysis of the shells (methods run: r²SCAN) used 10 vCPU-minutes.", "Of these, the runs added for the analysis of the Fermi level (methods run: r²SCAN) used 12 vCPU-minutes.", "A calculation may also rest on runs that weren't added for it."]}}